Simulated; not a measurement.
{"formula": "Ca2AgBiSe4", "space_group": "P2/m", "property": "refractive index and optical absorption", "method": {"name": "r²SCAN with spin–orbit coupling, by independent particles, with the shift that would give HSE06's gap without the coupling, and without excitons, local fields or phonons", "program": "dft", "known_error": "In our tests it missed 15 measured gaps of compounds of Tl, Pb or Bi by 0.4 eV on average, mostly too low, and eight refractive indices were 4% too high."}, "notes": ["Each transition is smeared by 0.1 eV, which limits how well an onset is placed.", "The remaining notes are on the crystal's structure and ground state.", "The ground state's two gaps alone don't show whether spin–orbit coupling has inverted the bands.", "r²SCAN+rVV10 puts Cu's and Ag's filled d levels too high, so such a compound's gap is typically 0.6 to 1.1 eV too narrow, and can close.", "With spin–orbit coupling a gap in r²SCAN+rVV10 is usually too narrow, unless the bands are inverted, so it needn't be nearer the real one than the gap without."], "caution": "Some of these results are doubtful; see the notes after them.", "values": {"refractive_index_at_long_wavelengths": 2.99, "electronic_permittivity": 8.93, "refractive_index_at_589_nm": 3.38, "refractive_index_at_589_nm_by_polarisation": {"nearly perpendicular to the ab plane": 3.17, "along b": 3.44, "at 7° from a": 3.51}, "birefringence_at_long_wavelengths": 0.185, "birefringence_at_589_nm": 0.338, "abbe_number": null, "onset_of_direct_absorption_at_1_per_μm_eV": 1.19, "onset_above_band_gap_eV": 0.17, "onset_of_direct_absorption_at_10_per_μm_eV": 2.27, "direct_absorption_at_589_nm_per_μm": 6.6, "efficiency_of_an_ideal_solar_cell_0.5_μm_thick_by_direct_absorption_percent": 27.0}, "structure": {"cell": {"a": 7.149, "b": 4.179, "c": 7.216, "beta": 109.54}, "sites": [["Ag", "1a", 0, 0, 0], ["Ca", "1e", 0.5, 0.5, 0], ["Ca", "1g", 0.5, 0, 0.5], ["Bi", "1f", 0, 0.5, 0.5], ["Se", "2m", 0.2492, 0, 0.7495], ["Se", "2n", 0.2464, 0.5, 0.2488]], "relaxed_in": "r²SCAN+rVV10", "starting_structure": "a calculated one from the Alexandria database"}, "ground_state": {"method": "r²SCAN+rVV10", "program": "dft", "energy_above_hull_meV_per_atom": 81, "magnetic_order": "none"}, "notes_on_the_results": {"notes": ["Every transition is moved up by 0.42 eV, which without the coupling would make the least direct gap 1.57 eV, as in HSE06. The coupling narrows r²SCAN's least direct gap by 0.54 eV, to 0.60 eV, which the shift makes 1.03 eV. It narrows r²SCAN's band gap by 0.53 eV, and the same change turns the 1.55 eV in HSE06 into 1.03 eV.", "Some polarisation reaches 1 per μm at 1.13 eV, and at 1.63 eV all of them do, a spread of 0.50 eV. The first polarisation lies along b and the last nearly perpendicular to the bc plane, 90° apart.", "Up to 8 eV, the mean ε₂, smoothed by 0.1 eV, has a peak of 12 at 5.4 eV.", "Light of 589 nm lies above the direct gap, so the index there is the real part of a complex one, which we haven't tested and which can change fast with the wavelength. The mean index rises by 0.1131 from 656 to 486 nm, for an Abbe number of 21.1, which doesn't count, since the crystal absorbs at or near those wavelengths.", "Sunlight (AM1.5G) offers 46.8 mA/cm² above the band gap of 1.03 eV, of which a film 500 nm thick on a mirror, with no reflection at its front, absorbs 40.0. With only the radiative loss of a perfect absorber with that gap, a film's efficiency would be 27.0%.", "Without the coupling, by the same functional and shift, absorption would reach 1 per μm at 1.87 eV, which is 0.32 eV above its band gap of 1.55 eV; the spread between polarisations would be 0.59 eV; at 589 nm the absorption would be 1.4 per μm and the index 3.24; a film's efficiency would be 21.5%."]}, "run_times": {"this_property": ["r²SCAN single point, 2 runs (8 atoms): 11 s (48 k-points) and 16 s (200 k-points) on 4 vCPUs (Intel Xeon).", "r²SCAN single point with band energies, 3 runs (8 atoms, 48 k-points): from 8 s (bands at 11 k-points) to 18 s (bands at 114 k-points) on 4 vCPUs (Intel Xeon), summing to 38 s.", "HSE06 single point with band energies (8 atoms, 80 k-points, bands at 6 k-points): 28 s on 16 vCPUs (AMD EPYC).", "r²SCAN+SOC single point with band energies (8 atoms, 48 k-points, with a search for the band edges over many further k-points): 10 s on 16 vCPUs (AMD EPYC).", "r²SCAN+SOC single point with independent-particle optics (8 atoms, 252 k-points, 2,016-point k-mesh for the optics, 214 bands): 7.2 min on 16 vCPUs (AMD EPYC).", "r²SCAN single point with independent-particle optics (8 atoms, 252 k-points, 2,016-point k-mesh for the optics, 107 bands): 54 s on 16 vCPUs (AMD EPYC).", "r²SCAN single point with independent-particle optics (8 atoms, 80 k-points, 107 bands, k·p interpolation between the k-points): 87 s on 4 vCPUs (Intel Xeon).", "Together these used 2.5 vCPU-hours."]}}